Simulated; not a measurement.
{"material": "amorphous SiO₂/largely crystalline HfO₂ with an oxide layer of 50% Ta and 50% Y", "family": "dipole layers between amorphous silica and largely crystalline hafnia", "design": {"dopant": "Y", "codopant": "Ta", "share": 50}, "added_cations_1e14_per_cm2": {"Ta": 3.63, "Y": 3.63}, "method": "Learned potentials made this structure. NEP89 quenched the two films, and PET-MAD relaxed them, and then, with every mass set to 25 u, melted the middle of the stack at 5000 K, held it at 3200 K for 4.5 ps, cooled it to 1400 K in 9 ps and then to 100 K, and relaxed it. r²SCAN at 500 eV (PAW, Γ point, dipole correction) then relaxed it for up to 12 steps, towards 0.12 eV/Å. Atoms tagged 0 stayed where the potentials put them, and those tagged 2 moved as one body. The undoped stacks' and crystalline oxides' values were calculated beforehand in the DFT code, with the same PAW files. A threshold shift is the vacuum step of a blank, which is the same stack with a layer of HfO₂, less this stack's.", "check_against_measurements": "This method missed its check: for six elements, differences between mean shifts were 0.32 V off, where 0.25 was allowed and predicting no change gives 0.44. That supports a large change's direction, and not its size. The other quantities are unchecked. Measured with Y alone, in other stacks: −0.14 V for 0.1 nm of its oxide, and −0.22 V for 0.7 nm (Zheng et al., IEEE Transactions on Electron Devices, 2022).", "limits": "There is no silicon channel, gate metal or fixed charge, and the layer was put at the interface by hand. The potentials have no explicit long-range electrostatics. PET-MAD's energies favour large dipoles more than r²SCAN's do, so it probably exaggerates differences between layers. The slab's free faces can set its gap. The melt's height is fixed by an assumed volume for each oxide, which the added thickness mostly repeats.", "note": "This is one small glass. Its step scatters from glass to glass by 0.6 to 1.2 V, depending on the layer, so only the mean of many is a prediction. A state's shares are as the DFT code divides it among the atoms, and another division would give other shares.", "zero_of_the_shifts": "The blank only adds HfO₂ to HfO₂, which should shift nothing, yet its vacuum step lies 0.26 ± 0.05 V from that of the stack with no layer, for an unknown cause. So the zero of these shifts is unsure by about that much, and those from the blank were mostly more negative than the measured ones. This layer's mean shift is negative from the blank and positive from the stack with no layer, so the calculation doesn't show which way it moves a threshold.", "threshold_shift_of_all_cells_V": {"mean": -0.255, "standard_error": 0.076, "cells": 125, "mean_from_the_stack_with_no_layer": 0.014}, "r2SCAN": {"vacuum_step_hafnia_less_silica_eV": -0.697, "slab_gap_eV": 3.918, "highest_filled_state_shares": {"O": 0.95, "Si": 0.0, "Hf": 0.05, "Y": 0.0, "Ta": 0.0}, "lowest_empty_state_shares": {"O": 0.34, "Si": 0.02, "Hf": 0.03, "Y": 0.01, "Ta": 0.6}, "threshold_shift_V": -0.947, "largest_force_left_eV_per_angstrom": 0.065, "dopants": {"Ta": {"effective_coordination_number": 4.42, "oxygen_bond_angstrom": 1.901, "share_of_its_oxygens_on_Si": 0.12, "share_of_its_oxygens_on_Hf": 0.5}, "Y": {"effective_coordination_number": 4.73, "oxygen_bond_angstrom": 2.22, "share_of_its_oxygens_on_Si": 0.29, "share_of_its_oxygens_on_Hf": 0.52}}, "Si_O_Si_bridges": 45, "oxygens_on_one_Si": 6, "O_O_bonds": 0}, "structure_from_the_learned_potentials": {"cell_angstrom": [10.5, 10.5, 29.0], "elements": "O Si Si O O Si Si O O Si O O Si O O O O O Si O O O O O O O O O Si O O Si O O O Si Si O O O Si O O O Si O O Si O O Si Si Si O Si O O O O Si O O Si Si Si O Si Si O O O O O O Hf O Hf Hf O O O O Hf Hf O Hf O O O O O O Hf Hf O O Hf Hf O O Hf O O Hf Hf O O O O Hf Hf O O Hf O O Hf O O O O O Hf O O Hf O Hf O Hf O O O O Hf O O O Hf O O O O Hf O O Y O Ta O O Ta O Ta Y O Y O O O O O O Ta O O Y O", "tags": "011101000001011010001111010101010000000011110111101000111001010111011001112211222121221112221211221122122221111211211122121212111222221211221121111111111111111111111111", "positions_angstrom": [[0.079, 10.281, 7.47], [8.614, 3.121, 11.242], [7.257, 5.771, 10.567], [0.835, 3.776, 9.59], [1.404, 2.57, 7.266], [6.738, 3.38, 8.947], [5.028, 10.358, 6.834], [2.867, 2.865, 5.156], [10.083, 4.404, 7.49], [9.795, 4.608, 5.878], [2.537, 8.238, 8.238], [8.058, 2.758, 9.719], [1.362, 2.436, 5.645], [9.394, 8.952, 11.829], [4.678, 0.691, 10.854], [9.0, 10.304, 5.311], [8.094, 7.141, 10.375], [5.268, 10.115, 8.413], [1.043, 3.939, 8.066], [8.203, 4.44, 5.527], [8.547, 9.388, 9.272], [5.833, 6.285, 11.202], [2.678, 10.439, 9.59], [0.702, 8.854, 9.936], [4.459, 1.349, 6.531], [9.894, 0.962, 14.046], [0.972, 0.906, 5.254], [4.482, 8.439, 10.214], [0.024, 10.211, 5.832], [1.625, 4.683, 11.879], [4.045, 9.175, 6.301], [4.321, 2.296, 10.946], [6.815, 3.069, 7.31], [0.403, 8.743, 5.311], [2.076, 5.134, 7.671], [9.358, 0.05, 8.522], [3.682, 5.298, 7.893], [0.218, 3.483, 5.118], [10.279, 6.094, 5.428], [7.656, 1.917, 5.191], [4.446, 6.842, 10.581], [0.904, 7.134, 12.48], [8.149, 4.712, 11.453], [2.647, 2.499, 10.788], [0.621, 7.326, 6.051], [3.985, 5.722, 9.454], [3.34, 5.096, 14.249], [4.277, 10.018, 9.768], [7.013, 9.516, 11.494], [2.228, 7.192, 5.841], [9.994, 7.896, 12.91], [4.264, 2.882, 6.002], [7.805, 0.562, 6.056], [8.265, 0.832, 7.601], [1.176, 10.375, 10.258], [5.342, 2.932, 9.777], [6.885, 5.003, 9.17], [6.435, 10.212, 6.052], [4.238, 3.925, 7.259], [1.742, 6.22, 11.419], [4.31, 6.599, 7.139], [1.269, 6.448, 9.904], [3.308, 7.849, 6.85], [1.242, 3.333, 11.052], [1.15, 7.726, 8.899], [10.378, 0.735, 9.686], [7.058, 3.302, 5.739], [8.15, 8.735, 10.712], [3.256, 6.746, 11.716], [5.545, 3.432, 5.122], [0.199, 7.421, 7.636], [10.245, 2.892, 11.579], [9.817, 5.281, 18.018], [10.057, 2.346, 17.877], [4.319, 3.637, 22.356], [0.438, 3.64, 23.831], [5.682, 8.956, 19.604], [0.749, 8.842, 19.683], [5.735, 5.392, 21.874], [3.205, 5.386, 22.068], [2.879, 0.135, 23.879], [7.144, 3.06, 19.809], [6.983, 1.886, 23.457], [0.548, 5.614, 19.779], [8.456, 5.387, 22.069], [6.984, 8.885, 23.457], [2.248, 2.103, 19.063], [4.43, 5.258, 17.693], [2.129, 2.15, 13.652], [8.129, 7.135, 23.881], [5.688, 3.64, 23.829], [5.732, 1.89, 21.871], [5.929, 1.221, 16.544], [1.734, 8.884, 23.458], [4.982, 2.471, 17.876], [9.94, 3.638, 20.163], [1.734, 5.386, 23.459], [4.321, 7.137, 22.358], [9.58, 6.968, 20.223], [4.709, 7.278, 20.205], [1.734, 1.886, 23.457], [0.438, 0.139, 23.83], [9.4, 10.169, 16.577], [9.571, 3.637, 22.357], [9.57, 7.138, 22.357], [0.437, 7.141, 23.833], [0.483, 1.89, 21.873], [8.9, 6.852, 13.357], [7.55, 8.553, 19.675], [8.332, 7.217, 18.478], [3.264, 3.475, 18.057], [3.206, 8.886, 22.069], [8.514, 7.247, 16.373], [8.442, 3.649, 18.482], [8.129, 0.135, 23.879], [1.743, 4.774, 18.388], [10.099, 8.427, 16.158], [7.832, 2.209, 12.278], [2.879, 7.133, 23.881], [3.205, 1.888, 22.068], [6.086, 7.665, 17.812], [8.456, 8.887, 22.069], [0.677, 4.501, 16.559], [2.88, 3.636, 23.882], [1.738, 7.162, 19.92], [9.57, 0.137, 22.356], [6.285, 0.308, 18.401], [5.592, 1.802, 19.699], [10.16, 0.107, 20.167], [4.319, 0.137, 22.356], [5.687, 0.141, 23.83], [0.485, 5.391, 21.874], [8.456, 1.888, 22.067], [5.687, 7.14, 23.832], [9.2, 1.531, 15.995], [0.484, 8.89, 21.873], [1.937, 9.923, 18.435], [0.546, 6.126, 15.458], [6.984, 5.386, 23.458], [5.734, 8.89, 21.874], [10.158, 8.188, 18.167], [4.361, 3.557, 20.133], [8.13, 3.636, 23.881], [0.44, 1.866, 19.66], [1.257, 0.113, 11.877], [4.906, 2.518, 15.216], [2.373, 7.206, 14.488], [6.476, 5.545, 15.45], [5.336, 6.467, 16.557], [1.254, 0.815, 15.872], [0.034, 8.832, 14.132], [2.447, 10.063, 16.6], [7.621, 2.502, 17.012], [3.624, 3.288, 14.153], [5.558, 5.35, 19.693], [2.42, 3.463, 16.198], [8.556, 5.534, 14.942], [4.602, 0.097, 20.295], [2.543, 9.714, 14.349], [7.372, 5.417, 18.524], [4.518, 2.952, 12.431], [4.245, 10.496, 16.525], [7.363, 0.774, 15.132], [1.259, 0.476, 13.776], [1.687, 8.335, 16.324], [4.21, 7.47, 15.553], [7.944, 0.309, 13.048], [9.683, 3.637, 15.529]]}, "structure_after_r2SCAN": {"cell_angstrom": [10.5, 10.5, 29.0], "elements": "O Si Si O O Si Si O O Si O O Si O O O O O Si O O O O O O O O O Si O O Si O O O Si Si O O O Si O O O Si O O Si O O Si Si Si O Si O O O O Si O O Si Si Si O Si Si O O O O O O Hf O Hf Hf O O O O Hf Hf O Hf O O O O O O Hf Hf O O Hf Hf O O Hf O O Hf Hf O O O O Hf Hf O O Hf O O Hf O O O O O Hf O O Hf O Hf O Hf O O O O Hf O O O Hf O O O O Hf O O Y O Ta O O Ta O Ta Y O Y O O O O O O Ta O O Y O", "tags": "011101000001011010001111010101010000000011110111101000111001010111011001112211222121221112221211221122122221111211211122121212111222221211221121111111111111111111111111", "positions_angstrom": [[0.079, 10.281, 7.47], [8.644, 3.064, 11.238], [7.295, 5.714, 10.551], [0.856, 3.751, 9.586], [1.404, 2.57, 7.266], [6.751, 3.325, 8.95], [5.028, 10.358, 6.834], [2.867, 2.865, 5.156], [10.083, 4.404, 7.49], [9.795, 4.608, 5.878], [2.537, 8.238, 8.238], [8.073, 2.702, 9.72], [1.362, 2.436, 5.645], [9.426, 8.835, 11.777], [4.67, 0.618, 10.848], [9.0, 10.304, 5.311], [8.148, 7.059, 10.295], [5.268, 10.115, 8.413], [1.043, 3.939, 8.066], [8.203, 4.44, 5.527], [8.582, 9.339, 9.225], [5.887, 6.267, 11.187], [2.687, 10.418, 9.517], [0.703, 8.824, 9.909], [4.459, 1.349, 6.531], [10.047, 0.805, 13.948], [0.972, 0.906, 5.254], [4.473, 8.395, 10.194], [0.024, 10.211, 5.832], [1.683, 4.629, 11.858], [4.045, 9.175, 6.301], [4.346, 2.225, 10.919], [6.815, 3.069, 7.31], [0.403, 8.743, 5.311], [2.076, 5.134, 7.671], [9.358, 0.05, 8.522], [3.682, 5.298, 7.893], [0.218, 3.483, 5.118], [10.279, 6.094, 5.428], [7.656, 1.917, 5.191], [4.494, 6.804, 10.571], [0.985, 7.078, 12.404], [8.175, 4.656, 11.449], [2.675, 2.448, 10.754], [0.621, 7.326, 6.051], [4.016, 5.689, 9.45], [3.631, 4.876, 14.282], [4.274, 9.977, 9.749], [7.051, 9.426, 11.416], [2.228, 7.192, 5.841], [10.081, 7.806, 12.856], [4.264, 2.882, 6.002], [7.805, 0.562, 6.056], [8.265, 0.832, 7.601], [1.198, 10.338, 10.208], [5.352, 2.849, 9.73], [6.897, 4.942, 9.172], [6.435, 10.212, 6.052], [4.238, 3.925, 7.259], [1.802, 6.154, 11.369], [4.31, 6.599, 7.139], [1.325, 6.409, 9.865], [3.308, 7.849, 6.85], [1.282, 3.279, 11.038], [1.162, 7.7, 8.889], [10.38, 0.711, 9.688], [7.058, 3.302, 5.739], [8.193, 8.647, 10.65], [3.32, 6.661, 11.722], [5.545, 3.432, 5.122], [0.199, 7.421, 7.636], [10.279, 2.866, 11.567], [10.111, 4.863, 17.9], [10.23, 1.823, 17.794], [4.612, 3.15, 22.204], [0.73, 3.153, 23.678], [5.955, 8.482, 19.461], [0.998, 8.378, 19.539], [6.027, 4.905, 21.721], [3.498, 4.9, 21.916], [3.172, -0.351, 23.726], [7.388, 2.644, 19.655], [7.276, 1.399, 23.304], [0.843, 5.154, 19.643], [8.749, 4.901, 21.916], [7.276, 8.399, 23.304], [2.466, 1.686, 18.862], [4.689, 4.843, 17.532], [2.326, 1.903, 13.605], [8.421, 6.649, 23.728], [5.981, 3.153, 23.676], [6.025, 1.403, 21.719], [6.146, 0.84, 16.413], [2.027, 8.398, 23.306], [5.233, 2.075, 17.745], [10.222, 3.174, 20.017], [2.026, 4.899, 23.306], [4.613, 6.65, 22.205], [9.878, 6.515, 20.067], [5.004, 6.796, 20.051], [2.026, 1.399, 23.304], [0.731, -0.347, 23.677], [9.537, 9.765, 16.468], [9.864, 3.15, 22.204], [9.863, 6.652, 22.204], [0.73, 6.655, 23.68], [0.776, 1.404, 21.72], [9.038, 6.733, 13.348], [7.828, 8.107, 19.508], [8.616, 6.762, 18.335], [3.509, 3.066, 17.916], [3.499, 8.399, 21.916], [8.765, 6.798, 16.246], [8.712, 3.219, 18.35], [8.422, -0.351, 23.727], [2.035, 4.403, 18.209], [10.281, 8.057, 16.008], [7.899, 2.156, 12.297], [3.171, 6.647, 23.729], [3.498, 1.402, 21.915], [6.326, 7.234, 17.65], [8.748, 8.401, 21.916], [0.942, 4.239, 16.386], [3.172, 3.149, 23.73], [2.01, 6.715, 19.758], [9.862, -0.349, 22.203], [6.534, -0.102, 18.227], [5.851, 1.351, 19.548], [10.417, -0.377, 20.032], [4.612, -0.349, 22.203], [5.98, -0.346, 23.677], [0.777, 4.905, 21.722], [8.748, 1.401, 21.914], [5.98, 6.653, 23.68], [9.418, 1.145, 15.924], [0.777, 8.403, 21.72], [2.148, 9.518, 18.297], [0.794, 5.829, 15.26], [7.277, 4.899, 23.306], [6.027, 8.403, 21.721], [10.424, 7.756, 17.997], [4.601, 3.096, 19.982], [8.422, 3.149, 23.728], [0.686, 1.386, 19.52], [1.331, 0.014, 11.811], [5.156, 2.208, 15.087], [2.651, 6.942, 14.342], [6.668, 5.24, 15.24], [5.521, 6.1, 16.39], [1.379, 0.496, 15.803], [0.144, 8.752, 14.044], [2.624, 9.732, 16.462], [7.836, 2.131, 16.874], [3.808, 3.041, 14.178], [5.842, 4.865, 19.535], [2.668, 3.098, 16.034], [8.732, 5.167, 14.746], [4.882, -0.375, 20.138], [2.709, 9.472, 14.221], [7.649, 4.982, 18.377], [4.608, 2.857, 12.38], [4.413, 10.189, 16.381], [7.558, 0.402, 15.011], [1.407, 0.253, 13.724], [1.871, 8.016, 16.141], [4.411, 7.239, 15.5], [8.075, 0.184, 12.947], [9.917, 3.334, 15.502]]}, "run_times": ["melt and quench of 2 cells with the learned potential PET-MAD, 64 runs (168 atoms): 2,266 to 6,217 s each on 4 vCPUs (AMD EPYC, Intel Xeon).", "r²SCAN relaxation, 128 runs (168 atoms): 132 to 744 s each on 16 vCPUs (AMD EPYC, Intel Xeon).", "HSE06 single point, 4 runs (168 atoms): 416 to 631 s each on 16 vCPUs (AMD EPYC)."]}